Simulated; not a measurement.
{"formula": "Rh3PdPt4", "space_group": "I4/mmm", "property": "orbital make-up of the electronic states", "method": {"name": "r²SCAN, with Löwdin's projections of the states", "program": "our DFT code", "known_error": "In our tests on 61 crystals, our DFT code and VASP agreed within 0.05 eV on a centre and 1 point on a share nine times in ten, but another choice of orbitals often changes a share by 10 to 60% of itself, and typically moves a centre by 0.1 eV, or by 0.3 for an early metal's d and 0.7 for a metal's p."}, "notes": ["Our DFT code projects the states on free atoms' orbitals, made orthogonal by Löwdin's method, and our own script averages over energy, so counts and shares are approximate.", "A shell's centre is the mean energy of the middle 80% of its filled states, over all its element's atoms, and its marks are the means around their 10% and 90% points. Its count includes its share of the bonds, so a formally empty shell has one too.", "Energies are from the Fermi level, and states are counted down to −12 eV. A shell may have gaps between its marks, so its centre is a mean and needn't be a level. Weight in a distant band can pull a mark far out, and the centre too.", "Densities of states are of both spins, and are converged to about 5%, except beside narrow peaks and in dips. Those at the Fermi level are averaged over about 0.1 eV, so beside a steep edge they take in its tail.", "The rest of the states lies in shells that aren't named, such as most elements' outer s, or in no orbital, as between the atoms. Most metals' empty p shells aren't projected on, so their neighbours' counts and shares take in part of that weight.", "These states are calculated without spin–orbit coupling, which would split Pt 5d.", "The remaining notes are on the crystal's structure and ground state.", "The magnetic orders were compared without spin–orbit coupling, which is strong on Rh, and can change which is lowest.", "r²SCAN can give a metal moments that are too large, or that the real one lacks, and can choose the wrong order."], "structure": {"cell": {"a": 3.882, "c": 15.636}, "sites": [["Rh", "2a", 0, 0, 0], ["Rh", "4e", 0, 0, 0.2502], ["Pd", "2b", 0, 0, 0.5], ["Pt", "8g", 0, 0.5, 0.1263]], "relaxed_in": "r²SCAN", "starting_structure": "a calculated one from the Alexandria database"}, "values": {"filled_shells": {"Rh 4d": {"electrons_per_atom": 8.2, "centre_eV": -2.72, "lower_mark_eV": -5.7, "upper_mark_eV": -0.4}, "Pd 4d": {"electrons_per_atom": 9.2, "centre_eV": -3.06, "lower_mark_eV": -5.6, "upper_mark_eV": -0.7}, "Pt 5d": {"electrons_per_atom": 8.9, "centre_eV": -3.62, "lower_mark_eV": -5.9, "upper_mark_eV": -0.8}}, "states_at_the_fermi_level_per_eV_per_atom": 1.44, "mean_states_per_eV_per_atom_in_ranges_from_the_fermi_level": {"−1.5 to 0 eV": 1.33, "−0.3 to 0 eV": 1.54, "0 to 0.3 eV": 1.18, "0 to 1.5 eV": 0.75}, "shares_at_the_fermi_level_percent": {"Rh 4d": 47, "Pt 5d": 40, "Pd 4d": 9, "the rest": 4}, "states_at_the_fermi_level_per_eV_per_atom_of_its_element": {"Rh 4d": 1.81, "Pd 4d": 1.0, "Pt 5d": 1.15}}, "ground_state": {"method": "r²SCAN", "program": "our DFT code", "energy_above_hull_meV_per_atom": 15, "magnetic_order": "ferromagnetic"}, "notes_on_the_results": {"notes": ["Within 1.5 eV of the Fermi level the density of states, per eV and atom and averaged over about 0.1 eV, is highest (1.59) at −0.20 eV. Within 1.5 eV of the Fermi level it is lowest (0.22) at the upper end of that range."]}, "run_times": {"this_property": ["Our DFT code, r²SCAN single point with density of states (8 atoms, 10×10×10 k-mesh, 17×17×17 k-mesh for the density of states, spin-polarised): 58 s on 16 vCPUs (AMD EPYC)."]}}